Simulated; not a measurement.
{"formula": "CaY8", "space_group": "I4/mmm", "property": "electric field gradients and quadrupole couplings", "method": {"name": "r²SCAN", "program": "dft", "known_error": "In our tests on 74 crystals, none a known magnet or with a U, 83 quadrupole couplings lay typically 10% from the measured ones, but small ones can be far off, and in four salts with nearly degenerate d orbitals Fe's Mössbauer splittings were mostly 1.6 to 3 times too large."}, "notes": ["The gradients are for atoms at rest. Vzz is the tensor's principal value of largest size. A coupling is the size of eQVzz/h, for the isotope's tabulated quadrupole moment Q (Stone, IAEA, INDC(NDS)-0833, 2021). A site's number counts its element's sites in the structure's order.", "The remaining notes are on the crystal's structure and ground state.", "r²SCAN can give a metal moments that are too large, or that the real one lacks, and can choose the wrong order."], "caution": "Some of these results are doubtful; see the notes after them.", "values": {"sites": {"Ca": {"Vzz_1e21_V_per_m2": 0.8, "asymmetry": 0.38, "Vzz_axis": "along c", "isotope": "43Ca", "quadrupole_coupling_size_MHz": 0.79, "highest_NQR_line_MHz": 0.167}, "Y1": {"Vzz_1e21_V_per_m2": -3.28, "asymmetry": 0.12}, "Y2": {"Vzz_1e21_V_per_m2": 1.87, "asymmetry": 0.03}}}, "structure": {"cell": {"a": 10.976, "c": 5.179}, "sites": [["Ca", "2a", 0, 0, 0], ["Y", "8h", 0.3262, 0.3262, 0], ["Y", "8i", 0.3386, 0, 0]], "relaxed_in": "r²SCAN", "starting_structure": "a guess, made by putting other elements into a known structure and scaling its cell"}, "ground_state": {"method": "r²SCAN", "program": "dft", "energy_above_hull_meV_per_atom": 91, "magnetic_order": "antiferromagnetic", "kind_of_order_is_decided_in_this_method": false}, "notes_on_the_results": {"notes": ["At Y1 and Y2, a coarser mesh of k-points may change the gradient by up to a quarter, or by 0.04 × 10²¹ V/m² where it is small.", "The gradients are those of the magnetic state, whose order, uneven filling of the orbitals or slight distortion can give a site a gradient or an asymmetry that the structure's symmetry forbids. Where it makes a site's atoms differ, the largest is given. Vzz runs from −3.28 to +0.76 at Y1. An NQR line leaves out the hyperfine field of that order, which would split it.", "The remaining notes are on the crystal's structure and ground state.", "The magnetic order is undecided, since the runs disagree on how the lowest states rank.", "In its magnetic order, a distortion strains the crystal by up to 2.5%, which is averaged out in the structure that is given."]}, "run_times": {"this_property": ["r²SCAN single point with electric field gradients, 2 runs (18 atoms, spin-polarised): 63 s (180 k-points) and 1.8 min (324 k-points) on 16 vCPUs (AMD EPYC)."]}}